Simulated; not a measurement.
{"material": "amorphous SiO₂/largely crystalline HfO₂ with an oxide layer of 75% Sr and 25% Lu", "family": "dipole layers between amorphous silica and largely crystalline hafnia", "design": {"dopant": "Sr", "codopant": "Lu", "share": 25}, "added_cations_1e14_per_cm2": {"Lu": 1.81, "Sr": 5.44}, "method": "Learned potentials made this structure. NEP89 quenched the two films, and PET-MAD relaxed them, and then, with every mass set to 25 u, melted the middle of the stack at 5000 K, held it at 3200 K for 4.5 ps, cooled it to 1400 K in 9 ps and then to 100 K, and relaxed it. r²SCAN at 500 eV (PAW, Γ point, dipole correction) then relaxed it for up to 12 steps, towards 0.12 eV/Å. Atoms tagged 0 stayed where the potentials put them, and those tagged 2 moved as one body. The undoped stacks' and crystalline oxides' values were calculated beforehand in the DFT code, with the same PAW files. A threshold shift is the vacuum step of a blank, which is the same stack with a layer of HfO₂, less this stack's.", "check_against_measurements": "This method missed its check: for six elements, differences between mean shifts were 0.32 V off, where 0.25 was allowed and predicting no change gives 0.44. That supports a large change's direction, and not its size. The other quantities are unchecked. No measured shift was compared for Lu. Measured with Sr alone, in other stacks: the most negative of five caps of unknown dose (Kirsch et al., Applied Physics Letters, 2008), whose shifts were 0.25 to 0.6 V in size (Sivasubramani et al., VLSI Symposium 2007).", "limits": "There is no silicon channel, gate metal or fixed charge, and the layer was put at the interface by hand. The potentials have no explicit long-range electrostatics. PET-MAD's energies favour large dipoles more than r²SCAN's do, so it probably exaggerates differences between layers. The slab's free faces can set its gap. The melt's height is fixed by an assumed volume for each oxide, which the added thickness mostly repeats.", "note": "This is one small glass. Its step scatters from glass to glass by 0.6 to 1.2 V, depending on the layer, so only the mean of many is a prediction. A state's shares are as the DFT code divides it among the atoms, and another division would give other shares.", "zero_of_the_shifts": "The blank only adds HfO₂ to HfO₂, which should shift nothing, yet its vacuum step lies 0.26 ± 0.05 V from that of the stack with no layer, for an unknown cause. So the zero of these shifts is unsure by about that much, and those from the blank were mostly more negative than the measured ones.", "threshold_shift_of_all_cells_V": {"mean": -1.041, "standard_error": 0.085, "cells": 128, "mean_from_the_stack_with_no_layer": -0.776}, "r2SCAN": {"vacuum_step_hafnia_less_silica_eV": -0.644, "slab_gap_eV": 4.102, "highest_filled_state_shares": {"Si": 0.0, "O": 0.95, "Hf": 0.04, "Sr": 0.0, "Lu": 0.01}, "lowest_empty_state_shares": {"Si": 0.0, "O": 0.43, "Hf": 0.55, "Sr": 0.01, "Lu": 0.0}, "threshold_shift_V": -0.883, "largest_force_left_eV_per_angstrom": 0.094, "dopants": {"Lu": {"effective_coordination_number": 4.57, "oxygen_bond_angstrom": 2.159, "share_of_its_oxygens_on_Si": 0.8, "share_of_its_oxygens_on_Hf": 0.4}, "Sr": {"effective_coordination_number": 5.57, "oxygen_bond_angstrom": 2.553, "share_of_its_oxygens_on_Si": 0.68, "share_of_its_oxygens_on_Hf": 0.54}}, "Si_O_Si_bridges": 39, "oxygens_on_one_Si": 18, "O_O_bonds": 0}, "structure_from_the_learned_potentials": {"cell_angstrom": [10.5, 10.5, 29.0], "elements": "Si Si O O Si O Si O Si Si O O O O O O Si O O Si O O Si O O O O O Si O O O O Si O O Si Si O O Si O Si Si O O Si Si O O O O O O Si O O O O O O O Si O O Si O Si Si O O Si O O O Hf Hf O Hf Hf O Hf Hf O O O O O O Hf O O O O O O O O O Hf Hf O O O Hf Hf O O O Hf O O O O Hf O Hf O O Hf Hf O Hf Hf Hf Hf O O O O O Hf O Hf O O O O O Hf O O O Hf Sr O O Lu O O O Sr Sr O O O O Sr Sr Lu Sr", "tags": "10101111000111100010000110110000000110011110001110101001110001100001000111221222111212212211122122212112111212222121112212112121112222112121112211111111111111111", "positions_angstrom": [[3.114, 4.766, 15.647], [3.743, 7.962, 6.158], [9.823, 6.1, 9.773], [6.683, 7.696, 8.053], [10.047, 4.958, 10.936], [4.724, 7.603, 12.431], [7.872, 9.392, 11.068], [2.696, 5.631, 9.255], [7.82, 4.75, 7.211], [2.595, 2.684, 7.487], [5.491, 1.182, 6.324], [3.758, 10.053, 12.703], [9.897, 7.136, 14.635], [7.207, 8.442, 12.245], [6.631, 9.827, 10.077], [7.615, 5.301, 8.729], [2.109, 6.927, 8.467], [10.08, 1.79, 8.324], [6.259, 6.763, 10.469], [6.416, 6.373, 8.937], [4.412, 10.348, 8.286], [3.906, 3.559, 7.807], [4.159, 0.345, 6.75], [1.2, 7.83, 9.496], [5.05, 9.029, 14.746], [9.396, 4.462, 7.048], [3.093, 2.108, 12.748], [4.686, 1.003, 10.783], [6.806, 7.455, 6.441], [1.114, 6.364, 7.335], [6.284, 1.548, 8.821], [2.072, 2.208, 8.924], [2.573, 7.153, 5.306], [4.028, 4.717, 8.927], [5.128, 5.672, 8.275], [2.35, 4.434, 14.259], [10.049, 7.665, 9.471], [6.64, 1.864, 7.255], [7.368, 5.939, 6.186], [5.627, 1.515, 13.228], [0.498, 10.49, 16.387], [0.424, 3.679, 10.254], [4.087, 8.674, 13.512], [9.496, 8.738, 6.513], [3.752, 9.564, 5.858], [1.523, 3.654, 6.814], [10.246, 0.494, 12.094], [0.564, 2.177, 9.568], [4.502, 4.166, 10.352], [0.493, 5.216, 5.118], [8.741, 4.342, 11.58], [6.892, 3.44, 6.978], [0.49, 5.734, 12.055], [9.544, 8.254, 8.074], [1.056, 6.641, 5.743], [9.124, 8.54, 10.484], [2.691, 8.01, 14.032], [0.351, 1.0, 10.644], [3.296, 7.754, 7.722], [2.926, 1.389, 6.597], [8.011, 1.134, 6.858], [0.31, 9.573, 12.576], [4.287, 1.057, 12.415], [10.473, 7.84, 5.561], [5.292, 7.533, 5.825], [9.605, 1.288, 6.83], [10.063, 10.273, 6.448], [5.442, 0.342, 9.518], [0.107, 3.94, 6.11], [7.954, 8.522, 5.971], [10.096, 2.412, 5.721], [6.217, 7.078, 12.076], [5.04, 10.429, 17.89], [0.332, 2.882, 16.113], [1.756, 3.937, 22.065], [8.475, 0.436, 23.447], [7.014, 9.78, 17.761], [4.474, 7.441, 21.872], [3.228, 0.438, 23.456], [5.889, 2.187, 22.346], [5.778, 4.082, 17.921], [1.764, 6.116, 18.497], [1.695, 2.449, 17.664], [9.726, 3.94, 21.861], [8.935, 2.95, 18.336], [9.725, 0.438, 21.865], [4.524, 2.191, 23.823], [6.644, 5.782, 12.87], [4.474, 0.441, 21.869], [0.642, 5.688, 22.347], [1.05, 4.116, 18.447], [1.932, 0.67, 15.913], [8.249, 8.206, 18.49], [9.723, 7.439, 21.862], [1.755, 7.44, 22.067], [3.417, 5.345, 19.383], [9.773, 2.19, 23.821], [7.333, 9.189, 23.871], [7.332, 5.684, 23.876], [9.255, 7.621, 16.467], [5.889, 9.188, 22.349], [0.574, 5.825, 20.253], [8.065, 0.281, 19.119], [2.082, 2.188, 23.882], [9.434, 7.25, 19.746], [9.882, 0.42, 19.727], [3.262, 2.026, 19.026], [2.083, 9.188, 23.881], [3.08, 3.249, 16.383], [3.227, 7.438, 23.458], [7.004, 0.438, 22.055], [4.474, 3.945, 21.871], [1.754, 0.438, 22.068], [2.83, 7.838, 18.87], [0.642, 2.187, 22.35], [5.701, 2.146, 20.199], [8.847, 2.242, 16.48], [5.748, 5.694, 20.26], [9.774, 9.184, 23.821], [8.478, 7.434, 23.448], [9.85, 4.046, 19.687], [7.331, 2.185, 23.87], [4.571, 0.625, 19.678], [4.58, 7.342, 19.681], [0.641, 9.187, 22.35], [6.115, 5.721, 16.872], [7.005, 3.938, 22.056], [0.104, 9.134, 20.199], [5.414, 7.314, 17.813], [0.286, 2.179, 20.253], [7.001, 7.436, 22.063], [3.227, 3.938, 23.458], [9.773, 5.685, 23.818], [8.477, 3.935, 23.446], [7.216, 0.934, 16.578], [7.772, 8.888, 16.113], [4.524, 5.688, 23.833], [5.406, 9.178, 20.178], [2.081, 5.688, 23.877], [4.83, 4.0, 19.669], [8.515, 5.514, 19.766], [10.42, 6.828, 17.993], [4.526, 9.19, 23.827], [5.887, 5.685, 22.354], [8.687, 5.104, 14.012], [9.69, 0.519, 15.619], [7.74, 3.288, 15.3], [1.546, 2.263, 14.392], [0.554, 8.904, 16.461], [0.462, 0.697, 17.939], [10.477, 1.712, 13.118], [2.614, 4.391, 11.833], [7.303, 10.228, 14.241], [2.47, 5.929, 16.587], [4.733, 5.104, 15.518], [7.941, 6.04, 16.296], [8.555, 0.192, 11.825], [6.527, 3.523, 11.522], [3.293, 8.663, 16.485], [0.785, 7.669, 13.227], [5.472, 2.404, 15.8]]}, "structure_after_r2SCAN": {"cell_angstrom": [10.5, 10.5, 29.0], "elements": "Si Si O O Si O Si O Si Si O O O O O O Si O O Si O O Si O O O O O Si O O O O Si O O Si Si O O Si O Si Si O O Si Si O O O O O O Si O O O O O O O Si O O Si O Si Si O O Si O O O Hf Hf O Hf Hf O Hf Hf O O O O O O Hf O O O O O O O O O Hf Hf O O O Hf Hf O O O Hf O O O O Hf O Hf O O Hf Hf O Hf Hf Hf Hf O O O O O Hf O Hf O O O O O Hf O O O Hf Sr O O Lu O O O Sr Sr O O O O Sr Sr Lu Sr", "tags": "10101111000111100010000110110000000110011110001110101001110001100001000111221222111212212211122122212112111212222121112212112121112222112121112211111111111111111", "positions_angstrom": [[2.85, 4.516, 15.46], [3.743, 7.962, 6.158], [9.844, 6.022, 9.646], [6.683, 7.696, 8.053], [9.974, 4.897, 10.837], [4.657, 7.436, 12.38], [7.803, 9.284, 11.007], [2.69, 5.622, 9.24], [7.82, 4.75, 7.211], [2.595, 2.684, 7.487], [5.491, 1.182, 6.324], [3.653, 9.876, 12.46], [9.633, 6.925, 14.406], [7.123, 8.382, 12.211], [6.583, 9.752, 10.014], [7.615, 5.301, 8.729], [2.109, 6.927, 8.467], [10.08, 1.79, 8.324], [6.259, 6.724, 10.467], [6.416, 6.373, 8.937], [4.412, 10.348, 8.286], [3.906, 3.559, 7.807], [4.159, 0.345, 6.75], [1.186, 7.811, 9.502], [4.819, 8.951, 14.634], [9.396, 4.462, 7.048], [2.906, 1.936, 12.612], [4.663, 0.992, 10.728], [6.806, 7.455, 6.441], [1.114, 6.364, 7.335], [6.284, 1.548, 8.821], [2.072, 2.208, 8.924], [2.573, 7.153, 5.306], [4.028, 4.717, 8.927], [5.128, 5.672, 8.275], [2.027, 4.242, 14.098], [10.039, 7.602, 9.444], [6.64, 1.864, 7.255], [7.368, 5.939, 6.186], [5.422, 1.362, 13.2], [0.205, 10.243, 16.091], [0.401, 3.619, 10.238], [3.935, 8.542, 13.363], [9.496, 8.738, 6.513], [3.752, 9.564, 5.858], [1.523, 3.654, 6.814], [10.109, 0.464, 11.998], [0.568, 2.128, 9.563], [4.478, 4.156, 10.356], [0.493, 5.216, 5.118], [8.646, 4.271, 11.422], [6.892, 3.44, 6.978], [0.389, 5.68, 11.956], [9.544, 8.254, 8.074], [1.056, 6.641, 5.743], [9.065, 8.391, 10.489], [2.53, 7.868, 13.837], [0.335, 0.911, 10.585], [3.296, 7.754, 7.722], [2.926, 1.389, 6.597], [8.011, 1.134, 6.858], [0.195, 9.588, 12.566], [4.135, 0.921, 12.312], [10.473, 7.84, 5.561], [5.292, 7.533, 5.825], [9.605, 1.288, 6.83], [10.063, 10.273, 6.448], [5.442, 0.324, 9.493], [0.107, 3.94, 6.11], [7.954, 8.522, 5.971], [10.096, 2.412, 5.721], [6.182, 6.979, 12.077], [4.732, 10.133, 17.64], [0.013, 2.651, 15.887], [1.442, 3.61, 21.798], [8.161, 0.109, 23.18], [6.713, 9.466, 17.544], [4.16, 7.115, 21.605], [2.915, 0.112, 23.19], [5.576, 1.861, 22.079], [5.483, 3.828, 17.638], [1.496, 5.842, 18.282], [1.362, 2.159, 17.454], [9.412, 3.614, 21.594], [8.647, 2.626, 18.115], [9.411, 0.112, 21.598], [4.211, 1.865, 23.556], [6.633, 5.689, 12.867], [4.16, 0.115, 21.602], [0.328, 5.362, 22.08], [0.752, 3.853, 18.19], [1.648, 0.449, 15.688], [7.958, 7.91, 18.249], [9.409, 7.113, 21.595], [1.441, 7.114, 21.8], [3.136, 5.04, 19.16], [9.459, 1.864, 23.554], [7.019, 8.862, 23.604], [7.018, 5.357, 23.609], [8.985, 7.372, 16.234], [5.575, 8.862, 22.082], [0.287, 5.524, 19.998], [7.749, -0.049, 18.926], [1.768, 1.862, 23.615], [9.151, 6.951, 19.483], [9.577, 0.104, 19.47], [2.932, 1.673, 18.747], [1.769, 8.862, 23.614], [2.765, 2.999, 16.179], [2.913, 7.112, 23.191], [6.69, 0.111, 21.788], [4.161, 3.619, 21.604], [1.44, 0.112, 21.801], [2.574, 7.558, 18.644], [0.328, 1.861, 22.083], [5.375, 1.83, 19.921], [8.555, 1.974, 16.248], [5.482, 5.374, 19.998], [9.46, 8.858, 23.554], [8.164, 7.108, 23.181], [9.566, 3.739, 19.435], [7.017, 1.859, 23.603], [4.243, 0.31, 19.429], [4.326, 7.021, 19.412], [0.327, 8.861, 22.083], [5.877, 5.429, 16.553], [6.691, 3.612, 21.789], [-0.176, 8.83, 19.93], [5.164, 6.99, 17.535], [0.019, 1.856, 19.973], [6.687, 7.11, 21.796], [2.913, 3.611, 23.19], [9.459, 5.359, 23.551], [8.164, 3.609, 23.179], [6.959, 0.66, 16.419], [7.509, 8.634, 15.885], [4.21, 5.362, 23.566], [5.134, 8.854, 19.905], [1.767, 5.362, 23.61], [4.566, 3.709, 19.403], [8.252, 5.214, 19.482], [10.179, 6.597, 17.743], [4.212, 8.864, 23.56], [5.573, 5.359, 22.087], [8.713, 4.768, 13.907], [9.404, 0.276, 15.31], [7.433, 3.016, 15.076], [1.338, 2.103, 14.222], [0.304, 8.657, 16.135], [0.103, 0.403, 17.649], [10.22, 1.745, 12.952], [2.518, 4.324, 11.76], [7.119, 10.112, 14.106], [2.249, 5.695, 16.392], [4.461, 4.799, 15.235], [7.728, 5.759, 16.073], [8.459, 0.128, 11.685], [6.424, 3.407, 11.582], [3.029, 8.454, 16.302], [0.575, 7.603, 13.113], [5.156, 2.08, 15.691]]}, "run_times": ["melt and quench of 2 cells with the learned potential PET-MAD, 64 runs (161 atoms): 2,335 to 5,266 s each on 4 vCPUs (AMD EPYC, Intel Xeon).", "r²SCAN relaxation, 128 runs (161 atoms): 110 to 1,275 s each on 16 vCPUs (AMD EPYC, Intel Xeon).", "HSE06 single point, 4 runs (161 atoms): 382 to 676 s each on 16 vCPUs (AMD EPYC)."]}